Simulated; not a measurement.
{"formula": "InCl2F", "space_group": "Immm", "property": "band gap", "method": {"name": "HSE06, without phonons or spin–orbit coupling, but for the values that name the coupling", "program": "dft"}, "notes": ["HSE06's band edges were sought on its k-mesh, at points where the ground state's bands lie at or near their edges, and where its own levels pointed to a narrower gap. So a place that symmetry doesn't fix is usually taken from those bands, and is only rough.", "Coordinates of k are in the reciprocal axes of the conventional cell."], "structure": {"cell": {"a": 3.649, "b": 4.182, "c": 11.602}, "sites": [["In", "2a", 0, 0, 0], ["Cl", "4j", 0.5, 0, 0.1489], ["F", "2d", 0.5, 0, 0.5]], "relaxed_in": "r²SCAN+rVV10", "starting_structure": "a calculated one from the Alexandria database"}, "values": {"band_gap_eV": 4.77, "gap_type": "indirect", "valence_top_at": "near k = (0.27, 0.22, 0)", "conduction_bottom_at": "Γ", "least_direct_gap_eV": 5.04, "least_direct_gap_at": "Γ", "band_gap_with_spin_orbit_eV": 4.76}, "ground_state": {"method": "r²SCAN+rVV10", "program": "dft", "energy_above_hull_meV_per_atom": 4, "band_gap_eV": 3.98, "magnetic_order": "none"}, "notes_on_the_results": {"notes": ["The gap with spin–orbit coupling is HSE06's, less the 0.01 eV that the coupling takes from the gap in r²SCAN on this structure."], "on_the_method": {"known_error": "In our tests on ten ionic halides to which it gave 4 to 6 eV, HSE06 was 1.1 to 2.6 eV narrower than the measured band gap."}}, "run_times": {"this_property": ["HSE06 single point with band energies (4 atoms, 64 k-points, bands at 5 k-points): 5 s on 16 vCPUs (AMD EPYC).", "r²SCAN single point, 2 runs (4 atoms): 3 s (120 k-points) and 5 s (400 k-points) on 4 vCPUs (AMD EPYC).", "r²SCAN single point with band energies, 2 runs (4 atoms, 120 k-points): 4 s (bands at 27 k-points) and 5 s (bands at 110 k-points) on 4 vCPUs (AMD EPYC).", "r²SCAN+SOC single point with band energies (4 atoms, 120 k-points, with a search for the band edges over many further k-points): 3 s on 16 vCPUs (AMD EPYC).", "Together these used 3.3 vCPU-minutes.", "Of these, the runs added for a study of the band edges with spin–orbit coupling (methods run: r²SCAN, r²SCAN+SOC) used 1.9 vCPU-minutes.", "A calculation may also rest on runs that weren't added for it."]}}